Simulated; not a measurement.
{"formula": "ScZn4Ga2", "space_group": "Cmmm", "property": "optical response and colour of a metal", "method": {"name": "r²SCAN", "program": "dft", "known_error": "In our tests on 21 metals, its reflectance near 633 nm missed the measured one by 4 percentage points in the median, but by 19 to 28 in copper, TiN and AuAl₂, and in an earlier test by 38 in VN."}, "notes": ["The spectrum is that of independent particles, without local fields or spin–orbit coupling. The free electrons' damping isn't calculated, but taken as 0.1 eV. The transitions between bands are smeared by 0.1 eV, and their lifetimes, which would smooth peaks and dips, are left out.", "A reflectance is a flat surface's at normal incidence, and the colour is that of its mirror reflection in daylight. They and ε are means over polarisations. The film is free-standing and has that mean ε, and the sunlight is AM1.5G. The sphere is far smaller than the wavelength, and a value for a range is a mean over photon energy. The dip is the lowest clear local minimum from 390 to 750 nm, and its place is only rough.", "The lowest plasmon is taken as the first energy at which ε₁ rises through zero with an ε₂ under 2, or under 5 if that zero is sharp. The strongest peak of energy loss can lie far higher. Over 8 eV ε₁ often grazes zero, so the plasmon can be many eV wide, and another zero could have counted. Its energy hasn't been tested against measurement."], "structure": {"cell": {"a": 3.948, "b": 14.682, "c": 3.885}, "sites": [["Sc", "2a", 0, 0, 0], ["Zn", "4i", 0, 0.3102, 0], ["Zn", "4j", 0, 0.1846, 0.5], ["Ga", "4j", 0, 0.4196, 0.5]], "relaxed_in": "r²SCAN", "starting_structure": "a calculated one from the Alexandria database"}, "values": {"unscreened_plasma_energy_of_free_electrons_eV": 5.84, "least_unscreened_plasma_energy_over_polarisations_eV": 5.7, "polarisation_of_plasmon_and_onset": "none, as they are those of the mean ε", "lowest_plasmon_eV": 13.59, "interband_onset_eV": null, "reflectance_percent": {"450 nm": 62, "550 nm": 62, "633 nm": 59, "650 nm": 60}, "permittivity_at_633_nm": {"ε1": -0.31, "ε2": 29}, "dip_in_reflectance": {"wavelength_nm": 650, "reflectance_percent": 59}, "interband_ε2": {"0.5 eV": 43, "0.75 eV": 39, "1 eV": 34, "1.25 eV": 39, "1.5 eV": 32, "2 eV": 29, "3 eV": 21, "5 eV": 6.1}, "plasmonic_quality_−ε1/ε2_at_633_nm": 0.01, "colour_CIELAB": {"L*": 83, "a*": -1, "b*": 0, "C*": 1}, "sunlight_absorbed_by_an_opaque_piece_percent": 35, "daylight_through_a_10_nm_film_percent": 14, "width_of_hyperbolic_range_eV": 0.0, "absorption_of_a_small_sphere_in_water_um2_per_um3": {"400 to 700 nm": 10, "700 to 1350 nm": 4.3}, "mean_interband_ε2_from_800_to_2500_nm": 37}, "ground_state": {"method": "r²SCAN", "program": "dft", "energy_above_hull_meV_per_atom": 64, "magnetic_order": "none"}, "notes_on_the_results": {"notes": ["The free electrons' plasma energy is 5.84 eV (5.8 along a, 6.0 along b and 5.7 along c). With the transitions between bands, the lowest plasmon lies at 13.59 eV, where the mean ε₁ rises through zero and ε₂, with the free electrons' part, is 0.46.", "The mean ε₂ of the transitions between bands is already over 1 at 0.3 eV, the lowest energy that is looked at, so no onset is given. A clear window, in which it stays under 1 just above the plasmon, is looked for only where the plasmon lies under 5 eV.", "At 633 nm, by axis, ε is 1.3 + 25i along a, −7.6 + 33i along b and 5.5 + 28i along c. Depending on the polarisation, it reflects 57% along a, 66% along b and 56% along c, a contrast of 9 points by the unrounded values.", "The absorption of a small sphere of it in water has no strong, clear peak between 0.5 and 5 eV, but rises to 53 μm² per μm³ by 5 eV. The sphere's plasmon needs ε₁ near −3.5 and a small ε₂.", "From 1.54 eV to 2.13 eV, ε₁ is negative for one polarisation and positive for another, and that is the widest of several such stretches. But to count as hyperbolic it has to be larger in size than ε₂ in both, and no such range is 0.05 eV wide. Within that stretch it comes nearest at 2.00 eV, where ε is 1.2 + 26i along a, −7.7 + 32i along b and 6.3 + 30i along c."]}, "run_times": {"this_property": ["r²SCAN single point with independent-particle optics (7 atoms, 512 k-points, 256-point k-mesh for the optics, 84 bands, k·p interpolation between the k-points): 56 s on 4 vCPUs (AMD EPYC)."]}}